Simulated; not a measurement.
{"formula": "VPd3", "space_group": "I4/mmm", "property": "relaxed structure and formation energy", "method": {"name": "r²SCAN", "program": "dft", "known_error": "On magnetic metals in our tests, it missed measured formation enthalpies by 0.08 eV per atom and volumes by 2% on average."}, "notes": ["A learned potential took the relaxation's first steps, and DFT finished it. No distortion of lower symmetry was looked for, except any that an order of spins or orbitals brings, so the crystal may be unstable against one.", "The hull is built from a list of measured and predicted phases of these elements, in the same method. Most of those were relaxed by a learned potential and then loosely by DFT, which in a few left the potential's cell as it was.", "In our tests the cohesive energies of 22 transition metals missed by 0.4 eV per atom on average, and a compound carries its elements' errors in proportion.", "The states at the Fermi level are averaged over about 0.1 eV.", "A label such as Pd1 counts that element's sites, in the structure's order.", "The formation energy is relative to bcc V and fcc Pd (ferromagnetic in r²SCAN, unlike the real metal; the moments lower it by about 10 meV per atom).", "The relaxed crystal is itself among the listed phases, one from the Materials Project.", "r²SCAN can give a metal moments that are too large, or that the real one lacks, and can choose the wrong order."], "values": {"formation_energy_eV_per_atom": -0.278, "energy_above_hull_meV_per_atom": 0, "cohesive_energy_eV_per_atom": 4.52, "band_gap_eV": 0.0, "states_at_fermi_level_per_eV_per_atom": 0.72, "unenhanced_sommerfeld_coefficient_mJ_per_K2_per_mol_of_atoms": 1.71, "density_g_per_cm3": 10.6, "volume_Å3_per_atom": 14.49, "magnetic_order": "antiferromagnetic", "kind_of_order_is_decided_in_this_method": true, "net_moment_μB_per_formula_unit": 0.0, "dimensions_of_bonding": 3, "is_polar": false, "nearest_neighbours_Å": {"Pd–Pd": 2.72, "V–Pd": 2.72}, "neighbours": {"V": "12 Pd (4 at 2.72 and 8 at 2.74 Å) [cuboctahedron]", "Pd1": "4 V at 2.72 Å and 8 Pd at 2.74 Å [cuboctahedron]", "Pd2": "8 Pd (4 at 2.72 and 4 at 2.74 Å) and 4 V at 2.74 Å [cuboctahedron]"}, "shortest_distances_of_other_pairs_Å": {"V–V": 3.85}, "lowest_mixture_of_other_formulas": [{"formula": "VPd5", "space_group": "Cmmm", "share_of_atoms": 0.5, "formation_energy_eV_per_atom": -0.224, "structure_is_from": "Alexandria"}, {"formula": "VPd2", "space_group": "Immm", "share_of_atoms": 0.5, "formation_energy_eV_per_atom": -0.314, "structure_is_from": "the Materials Project"}], "energy_above_that_mixture_meV_per_atom": -9}, "measured": ["Measured at an unlisted temperature: a = 3.847 Å and c = 7.753 Å (Dwight et al., Acta Crystallographica 14, 75, 1961; COD 2311010). The relaxed volume is 1.1% larger.", "The measured bulk modulus is 180.3 GPa, from ultrasonic speeds of sound, on a polycrystal (Manley, thesis, 2001).", "The measured isotropic shear modulus is 75.5 GPa, from ultrasonic speeds of sound, on a polycrystal (Manley, thesis, 2001).", "The measured longitudinal speed of sound is 5.14 km/s, by ultrasonic measurement, on a polycrystal (Manley, thesis, 2001).", "The measured transverse speed of sound is 2.66 km/s, by ultrasonic measurement, on a polycrystal (Manley, thesis, 2001).", "The measured temperature of disordering is 1088 K, from the experimental phase diagram (quoted by Wolverton and Zunger, Physical Review B, 1995).", "Measured: volume 14.34 Å³/atom (diffraction)."], "structure": {"cell": {"a": 3.849, "c": 7.826}, "sites": [["V", "2a", 0, 0, 0], ["Pd", "2b", 0, 0, 0.5], ["Pd", "4d", 0, 0.5, 0.25]], "relaxed_in": "r²SCAN", "before_relaxation": {"source": "a measured one from the Crystallography Open Database", "space_group": "I4/mmm", "cell": {"a": 3.847, "c": 7.753}, "sites": [["V", "2a", 0, 0, 0], ["Pd", "2b", 0, 0, 0.5], ["Pd", "4d", 0, 0.5, 0.25]]}}, "notes_on_the_results": {"notes": ["Another structure of this formula, one from the Materials Project in space group Pm-3m, lies 2 meV per atom above the crystal, which counts as a tie, and has nearly the same volume."]}, "run_times": {"relaxation_and_ground_state": ["r²SCAN single point, 8 runs: from 10 s (4 atoms, 800 k-points, light settings) to 65 s (8 atoms, 432 k-points, spin-polarised, light settings) on 4 vCPUs (Intel Xeon), summing to 5.3 min.", "r²SCAN single point, 2 runs (8 atoms, spin-polarised): 19 s (500 k-points, light settings) and 35 s (810 k-points) on 16 vCPUs (Intel Xeon).", "r²SCAN relaxation (4 atoms, 800 k-points, spin-polarised, 4 steps): 76 s on 4 vCPUs (Intel Xeon).", "r²SCAN relaxation, 3 runs (spin-polarised): from 42 s (8 atoms, 384 k-points, 5 steps) to 2.6 min (4 atoms, 3,456 k-points, 7 steps) on 16 vCPUs, summing to 5.5 min.", "r²SCAN single point with band energies (8 atoms, 810 k-points, bands at 296 k-points, spin-polarised): 43 s on 16 vCPUs (Intel Xeon).", "Together these used 2.3 vCPU-hours."]}}